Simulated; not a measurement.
{"title": "PH₃(g) → PH₂* + H*, at an adatom and the nearest rest atom (bare Ga and bare N) on GaN(000-1)-2×2 with Ga adatoms", "sort": "dissociative adsorption", "process": "epitaxy on GaN from the vapour, or its doping, pretreatment or contamination", "equation": "PH₃(g) → PH₂* + H*", "surface": "GaN(000-1)-2×2 with Ga adatoms: the face that ends in N, with one adatom over a hollow and one rest atom in each 2×2 unit. It is clean. The site is an adatom and the nearest rest atom (Ga and N), which are bare. In the equation, * marks a group on the surface.", "molecules": ["phosphine"], "series": [{"series": "dissociative adsorption, as the reaction changes (crystal: GaN; face: (000-1)-2×2 with metal adatoms; cover of the other sites: none; at an adatom and the nearest rest atom (bare Ga and bare N))", "what_changes": "the reaction", "here": "PH₃(g) → PH₂* + H*"}, {"series": "dissociative adsorption, as the face changes (reaction: PH₃(g) → PH₂* + H*; crystal: GaN; cover of the other sites: none)", "what_changes": "the face", "here": "(000-1)-2×2 with metal adatoms, at an adatom and the nearest rest atom (bare Ga and bare N)"}, {"series": "dissociative adsorption, as the crystal changes (reaction: PH₃(g) → PH₂* + H*; face: (000-1)-2×2 with metal adatoms; cover of the other sites: none; site: an adatom and the nearest rest atom)", "what_changes": "the crystal", "here": "GaN, at an adatom and the nearest rest atom (bare Ga and bare N)"}], "method": {"slab": "The slab has 8 atomic layers, and was built at the bulk's r²SCAN+rVV10 lattice constants. Its lowest two layers are held, as is the underside's ending of H on three dangling bonds in four and NH₃ on the fourth. The top's reconstruction and cover were chosen, and weren't tested against others. For this record DFT relaxed all but the 45 held atoms of the slab's 120 (Ga₅₁N₅₁H₁₈), in a periodic cell of 11.01 by 11.01 Å at 120° (1.05 nm²) that is 30 Å high.", "dft": "Plane-wave PAW DFT in our DFT code, with a cutoff of 510 eV (around which the plane waves fade out), a 2×2 mesh of k-points shifted from Γ by 0.5 and 0.5 of a step, Gaussian smearing of 0.02 eV and a dipole correction. Each gas is one molecule in a box, at the same cutoff. Structures were converged on r²SCAN+rVV10's own forces, to 0.03 eV/Å unless a doubt says otherwise, by our optimiser, in which a learned potential only chooses the next point. Each energy is then a single point with a search for lower electronic states, magnetic ones included. The values in HSE06-D3(BJ), rev-vdW-DF2 and RPBE are such single points on r²SCAN+rVV10's structures, and not those methods' own minima or saddles. RPBE has no dispersion term, so can put a state that dispersion binds, as it does a large adsorbed molecule, far too high.", "search": "Paths were searched with the potential PET-MAD (PET-MAD-S 1.6, learned from r²SCAN without spin), with D3(BJ) added. From 2 choices of reacting atoms it relaxed 98 poses with the bonds half made, tried to climb from 15 of them to saddles, and drove the bonds from 10 other starts, and found 16 paths, repeats included. The choices were of these sorts: PH₂ goes to the Ga adatom and H to the N rest atom; PH₂ goes to the N rest atom and H to the Ga adatom. One of the lowest paths was then tried in DFT. A lower path, or another reaction altogether, may exist. Any barrier between the gas and the path's start wasn't searched for in DFT.", "zero_point_terms": "They are harmonic, from the vibrations of 12 atoms at and around the reacting bonds, with all the others held. Each is for r²SCAN+rVV10's own states, and needn't suit a method whose value is between others."}, "known_errors": ["This sort of step missed our check against measurements. Against 3 measured activation energies of hydrides' and HCl's sticking on Si(001) and Ge(001), with zero-point terms added and the lowest of our mechanisms for each, r²SCAN+rVV10 was off by 0.33 eV on average (98% of their mean size), and too low in each. On the same structures the error was 0.26 eV (77%) in HSE06-D3(BJ), 0.21 eV (62%) in rev-vdW-DF2, 0.19 eV (57%) in RPBE. An apparent activation energy of sticking is only a rough measure of the saddle's energy from the gas.", "In 94 random steps of this kind, a second search with two to four times the tries found a path more than 0.1 eV lower, or one with no barrier, in 6, where barriers averaged 1.0 eV. Six slower ones hadn't ended, and neither search can find a mechanism that wasn't among its routes.", "On our structures, mostly of non-metals, VASP's single points repeated 133 of r²SCAN+rVV10's barriers to 0.008 eV on average (1% of their mean size), and 159 reaction energies to 0.012 eV (1%). A finer k-mesh moved such values by under 0.01 eV on average (under 1%), and by 0.17 eV at most.", "Energies are electronic ones, extrapolated to no smearing, with no zero-point, thermal or entropy terms and no spin–orbit coupling. They hold for this slab and coverage, and the slab's size wasn't varied for this case."], "reacting_bonds": {"site_and_mechanism": "PH₂ goes to the Ga adatom and H to the N rest atom", "bonds_to_form": ["P121–Ga119", "H122–N4"], "bonds_to_break": ["P121–H122"]}, "outcome": "No barrier was found along this path. DFT followed it downhill to the reacted state. It starts 0.25 eV below the reactants apart, with the gas's nearest atom 3.5 Å from one of the surface's.", "values": [{"quantity": "barrier from the path's start to its end", "definition": "No saddle was found, in r²SCAN+rVV10. The other methods didn't test that.", "eV": {"r²SCAN+rVV10": 0.0}}, {"quantity": "reaction energy", "definition": "The energy of the path's end less that of the reactants apart. It's negative where the step releases energy. The product is the minimum in which this path ends, and may not be the lowest.", "eV": {"r²SCAN+rVV10": -3.26, "HSE06-D3(BJ)": -3.52, "rev-vdW-DF2": -3.0, "RPBE": -2.79}, "agreement": "The slab's 3 methods with dispersion agree on the sign, and span 0.52 eV, or 16% of r²SCAN+rVV10's value. RPBE, without dispersion, has the same sign as r²SCAN+rVV10.", "zero_point_term_to_add_eV": {"r²SCAN+rVV10": 0.15}}], "states": {"about": "All of these are r²SCAN+rVV10's, unless a key names another method. An atom's number is its place in the cell, and a bonded neighbour is any atom within about 1.3 times the sum of the covalent radii, which at a saddle can be a mere contact. Energies count from the surface before the step, with any arriving gas far away. Stiff vibrations are the harmonic ones above 1300 cm⁻¹, of the atoms around the reacting bonds alone. A slab's gap and edges are those of the whole thin slab at its k-points, surface states and underside included, so they aren't the material's own. Those points omit Γ, so they can overstate even the slab's gap, and serve only to compare states. Where a molecule has no bound empty level, its LUMO is a state of its box. The dipole is the whole cell's, and is positive where its positive end is on top.", "in_order": [{"state": "the surface before the step", "is": "a minimum", "bonded_neighbours_Å": {"N4": "Ga16 1.85, Ga13 1.85, Ga18 1.85", "Ga119": "N5 1.95, N8 1.95, N10 1.95"}, "bader_charges_e": {"N4": -1.61, "Ga119": 1.39}, "gap_eV": {"r²SCAN+rVV10": 1.22, "HSE06-D3(BJ)": 1.92}, "band_edges_from_the_vacuum_eV": {"r²SCAN+rVV10": {"highest_filled": -5.01, "lowest_empty": -3.78}, "HSE06-D3(BJ)": {"highest_filled": -5.23, "lowest_empty": -3.3}}, "dipole_e_Å": -0.21}, {"state": "the arriving gas", "is": "a molecule of PH₃", "lengths_Å": {"P121–H122": 1.42}, "stiff_vibrations_per_cm": [2395, 2403, 2405], "bonded_neighbours_Å": {"P121": "H122 1.42, H123 1.42, H124 1.42", "H122": "P121 1.42"}, "bader_charges_e": {"P121": 1.52, "H122": -0.51}, "homo_lumo_gap_eV": {"r²SCAN+rVV10": 6.77, "HSE06-D3(BJ)": 6.92}}, {"state": "the path's start", "is": "no minimum, but the point from which DFT's free relaxation began, as the potential's search placed it", "energy_eV": -0.25, "lengths_Å": {"P121–Ga119": 3.85, "H122–N4": 3.49, "P121–H122": 1.42}}, {"state": "the path's end", "is": "a minimum", "energy_eV": -3.26, "lengths_Å": {"P121–Ga119": 2.3, "H122–N4": 1.02, "P121–H122": 4.37}, "stiff_vibrations_per_cm": [2377, 2385, 3468], "bonded_neighbours_Å": {"N4": "H122 1.02, Ga16 1.92, Ga13 1.92, Ga18 1.94", "Ga119": "N10 2.04, N8 2.08, N5 2.08, P121 2.30", "P121": "H124 1.42, H123 1.42, Ga119 2.30", "H122": "N4 1.02"}, "bader_charges_e": {"N4": -1.49, "Ga119": 1.37, "P121": 0.73, "H122": 0.37, "sum over the atoms from the gas": 0.11}, "gap_eV": {"r²SCAN+rVV10": 1.11, "HSE06-D3(BJ)": 1.83}, "dipole_e_Å": -0.41}]}, "structures": {"about": "Positions in Å of the reacting groups and the atoms that hold them, with the vacuum along +z. The slab is periodic in its plane, so two bonded atoms may be printed a cell apart. The minima and saddles are r²SCAN+rVV10's.", "the path's start": "N4 4.59 1.58 16.66; N5 1.90 3.27 16.73; N8 4.47 4.75 16.73; N10 1.90 6.23 16.74; Ga13 3.74 0.10 15.96; Ga16 6.30 1.58 15.96; Ga18 3.73 3.06 15.96; Ga119 2.76 4.74 17.69; P121 3.58 2.66 20.83; H122 4.28 1.65 20.13; H123 2.64 1.76 21.40; H124 4.43 2.63 21.96", "the path's end": "N4 4.58 1.60 16.57; N5 1.91 3.29 16.75; N8 4.46 4.76 16.75; N10 1.90 6.23 16.74; Ga13 3.69 0.04 15.91; Ga16 6.38 1.59 15.91; Ga18 3.66 3.20 15.94; Ga119 2.74 4.79 17.92; P121 2.82 4.62 20.22; H122 4.58 1.61 17.58; H123 1.44 4.93 20.33; H124 3.21 5.98 20.35"}, "run_times": ["relaxations with the learned potential PET-MAD and D3(BJ) (120 atoms): 26 s on 8 vCPUs (Intel Xeon).", "search for the step's paths with the learned potential PET-MAD and D3(BJ) (124 atoms): 3,344 s on 16 vCPUs (AMD EPYC).", "r²SCAN+rVV10 relaxation in our DFT code, with the learned potential PET-MAD choosing the steps, 4 runs (120 to 124 atoms): 139 to 869 s each on 16 vCPUs (AMD EPYC, Intel Xeon).", "r²SCAN+rVV10 single point in our DFT code, with a search for lower electronic states, 6 runs (120 to 124 atoms): 137 to 489 s each on 16 vCPUs (AMD EPYC, AMD EPYC 9755, Intel Xeon).", "r²SCAN+rVV10 relaxation of a molecule in our DFT code, with the learned potential PET-MAD choosing the steps, 2 runs (4 atoms): 12 to 22 s each on 8 vCPUs (AMD EPYC).", "r²SCAN+rVV10 single point of a molecule in our DFT code, with a search for lower electronic states (4 atoms): 16 s on 8 vCPUs (AMD EPYC).", "r²SCAN+rVV10 search for saddles and their ends in our DFT code, with the learned potential PET-MAD choosing the steps (124 atoms): 667 s on 16 vCPUs (Intel Xeon).", "rev-vdW-DF2 single point of a molecule in our DFT code, with a search for lower electronic states (4 atoms): 9 s on 8 vCPUs (AMD EPYC).", "RPBE single point of a molecule in our DFT code, with a search for lower electronic states (4 atoms): 6 s on 8 vCPUs (AMD EPYC).", "HSE06-D3(BJ) single point of a molecule in our DFT code, with a search for lower electronic states (4 atoms): 10 s on 8 vCPUs (AMD EPYC).", "rev-vdW-DF2 single point in our DFT code, with a search for lower electronic states, 2 runs (120 to 124 atoms): 134 to 219 s each on 16 vCPUs (AMD EPYC, AMD EPYC 9755).", "RPBE single point in our DFT code, with a search for lower electronic states, 2 runs (120 to 124 atoms): 92 to 355 s each on 16 vCPUs (AMD EPYC, Intel Xeon).", "HSE06-D3(BJ) single point in our DFT code, with a search for lower electronic states, 2 runs (120 to 124 atoms): 26 to 27 s each on one H100.", "r²SCAN+rVV10 force constants by finite differences in our DFT code, 2 runs (120 to 124 atoms): 533 to 1,753 s each on 16 vCPUs (AMD EPYC, AMD EPYC 9755).", "r²SCAN+rVV10 force constants by finite differences in our DFT code (4 atoms): 36 s on 8 vCPUs (AMD EPYC)."]}